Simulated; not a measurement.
{"formula": "MnPtF6", "space_group": "R-3", "property": "surface energy and band edges", "of": {"face": "(0 1 -1 2)", "termination": "F, with 2 F at 1.26 Å beneath it as cut"}, "method": {"name": "r²SCAN+U (U = 1.7 eV on Mn) on a slab, with HSE06 for the band edges that are marked so", "program": "dft", "known_error": "Magnets with a gap are untested, and on ten faces of other crystals ionisation energies were on average 0.8 eV too low in r²SCAN and 0.4 eV off in HSE06, and up to 1.7 and 1.1 too low. No slab in those tests had a U."}, "notes": ["The slab was started in the crystal's magnetic order, and no other was tried at the face.", "The band edges are the crystal's own, and leave out the face's states in the gap.", "The moments are sizes, for each element's outermost atoms, however deep those lie. Each is within a sphere whose radius is about 0.4 of its atom's shortest bond, so a change in that bond at the face changes the value by that alone.", "The cut parts a slightly buckled plane of atoms, and a face that ends in the whole plane can have very different values.", "The cut breaks 7.1 Mn–F (2.09 Å) bonds per nm², for the two new faces together.", "With a U, the d or f electrons at a face may have several states, and no other was sought.", "The slab is bare and stoichiometric. A learned potential (PET-OMat) chose its cut and starting positions, from which r²SCAN+U relaxed it, with its middle held. A reconstruction may have been missed.", "The values leave out spin–orbit coupling.", "The remaining notes are on the crystal's structure and ground state.", "In our tests on five chlorides and bromides, the gap in r²SCAN with a U was up to 1.5 eV too narrow. We have tested no fluoride, whose gap may be several eV too narrow.", "r²SCAN+U can choose the wrong magnetic order, or give one to a crystal that really has none."], "values": {"surface_energy_J_per_m2": 0.42, "ionisation_energy_eV": 8.24, "electron_affinity_eV": 5.97, "ionisation_energy_hse06_eV": 9.01, "electron_affinity_hse06_eV": 5.53, "gap_at_face_eV": 2.16, "empty_surface_states_below_conduction_bottom_eV": 0.12, "tensile_surface_stress_averaged_over_directions_N_per_m": 0.4, "outer_atoms_move_out_from_slab_middle_A": {"F": 0.02}, "moment_within_spheres_of_topmost_atoms_μB": {"Mn": 4.15}, "their_moment_within_spheres_in_the_crystal_μB": {"Mn": 4.2}}, "structure": {"cell": {"a": 5.083, "c": 14.201}, "sites": [["Mn", "3a", 0, 0, 0], ["Pt", "3b", 0, 0, 0.5], ["F", "18f", 0.0152, 0.3641, 0.2472]], "relaxed_in": "r²SCAN+U (U = 1.7 eV on Mn)", "starting_structure": "a measured one from the Crystallography Open Database", "slab": {"atoms": 80, "thickness_A": 18.7, "surface_cell": {"a": 5.57, "b": 10.16, "gamma": 90.0}}}, "ground_state": {"method": "r²SCAN+U", "program": "dft", "energy_above_hull_meV_per_atom": 0, "magnetic_order": "antiferromagnetic"}, "run_times": {"this_property": ["The learned potential PET-OMat, first guess at the structure, which DFT may not use (16 atoms): 11 s on 4 vCPUs (AMD EPYC).", "The learned potential PET-OMat, screening and relaxations of candidate slabs, 4 runs: from 2.7 min (at most 96 atoms, 1 face) to 9.7 min (at most 96 atoms, 11 faces) on 16 vCPUs (AMD EPYC), summing to 19 min.", "r²SCAN+U relaxation in a fixed cell, 6 runs (spin-polarised, cell with vacuum): from 44 s (48 atoms, 6 k-points, 6 steps) to 2.4 min (96 atoms, 8 k-points, 7 steps) on 16 vCPUs (AMD EPYC), summing to 9.0 min.", "r²SCAN+U single point, 12 runs (spin-polarised): from 10 s (16 atoms, 56 k-points) to 2.0 min (80 atoms, 8 k-points, cell with vacuum) on 16 vCPUs (AMD EPYC), summing to 9.1 min.", "r²SCAN+U single point with band energies, 3 runs (spin-polarised, cell with vacuum): from 2.0 min (80 atoms, 8 k-points, bands at 22 k-points) to 4.0 min (80 atoms, 12 k-points, bands at 29 k-points) on 16 vCPUs (AMD EPYC), summing to 9.4 min.", "r²SCAN+U single point with band energies (16 atoms, 32 k-points, bands at 1 k-point, spin-polarised): 15 s on 4 vCPUs (AMD EPYC).", "HSE06 single point with band energies (16 atoms, 32 k-points, bands at 6 k-points, spin-polarised): 56 s on 16 vCPUs (AMD EPYC).", "HSE06 single point, 3 runs (6 k-points, spin-polarised, cell with vacuum): from 2.9 min (48 atoms) to 4.3 min (64 atoms) on 16 vCPUs (AMD EPYC), summing to 11 min.", "Together these used 15 vCPU-hours.", "These runs were for 3 cuts of its faces together."]}}